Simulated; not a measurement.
{"formula": "ScGa2AlO6", "space_group": "C2/c", "property": "electric field gradients and quadrupole couplings", "method": {"name": "r²SCAN", "program": "dft", "known_error": "In our tests on 74 crystals, 83 quadrupole couplings of various elements lay typically 10% from the measured ones, and within 25% four times in five, though small ones can be far off."}, "notes": ["The gradients are for atoms at rest. Vzz is the tensor's principal value of largest size. A coupling is the size of eQVzz/h, for the isotope's tabulated quadrupole moment Q (Stone, IAEA, INDC(NDS)-0833, 2021). A site's number counts its element's sites in the structure's order.", "The remaining notes are on the crystal's structure and ground state.", "The gap in r²SCAN is typically 20 to 30% too narrow, by our tests."], "structure": {"cell": {"a": 9.391, "b": 8.886, "c": 5.202, "beta": 98.39}, "sites": [["Sc", "4e", 0, 0.097, 0.25], ["Ga", "8f", 0.1859, 0.4072, 0.2965], ["Al", "4e", 0, 0.7262, 0.25], ["O", "8f", 0.1057, 0.2587, 0.0819], ["O", "8f", 0.1139, 0.0988, 0.6319], ["O", "8f", 0.1305, 0.4127, 0.6276]], "relaxed_in": "r²SCAN", "starting_structure": "a calculated one from the Alexandria database"}, "values": {"sites": {"Sc": {"Vzz_1e21_V_per_m2": 3.65, "asymmetry": 0.49, "isotope": "45Sc", "quadrupole_coupling_size_MHz": 19.4, "highest_NQR_line_MHz": 4.06}, "Ga": {"Vzz_1e21_V_per_m2": -4.18, "asymmetry": 0.34, "isotope": "69Ga", "quadrupole_coupling_size_MHz": 17.3, "highest_NQR_line_MHz": 8.8}, "Al": {"Vzz_1e21_V_per_m2": -2.05, "asymmetry": 0.35, "Vzz_axis": "towards a neighbouring O", "isotope": "27Al", "quadrupole_coupling_size_MHz": 7.25, "highest_NQR_line_MHz": 2.13}, "O1": {"Vzz_1e21_V_per_m2": 7.73, "asymmetry": 0.52, "isotope": "17O", "quadrupole_coupling_size_MHz": 4.78, "highest_NQR_line_MHz": 1.37}, "O2": {"Vzz_1e21_V_per_m2": 5.31, "asymmetry": 0.38, "isotope": "17O", "quadrupole_coupling_size_MHz": 3.29, "highest_NQR_line_MHz": 0.961}, "O3": {"Vzz_1e21_V_per_m2": -9.3, "asymmetry": 0.31, "isotope": "17O", "quadrupole_coupling_size_MHz": 5.76, "highest_NQR_line_MHz": 1.7}}}, "ground_state": {"method": "r²SCAN", "program": "dft", "energy_above_hull_meV_per_atom": 36, "magnetic_order": "none"}, "notes_on_the_results": {"notes": ["By Löwdin's projections, Al's p orbital along the axis of Vzz holds 0.43 electrons, and the two across it 0.41 each on average. These counts move charge from anions to cations, so they compare only between sites with like neighbours, and to about 0.03 electron. In our tests an imbalance of under 0.2 electron followed the gradient poorly."]}, "run_times": {"this_property": ["r²SCAN single point with electric field gradients (20 atoms, 196 k-points): 8 s on 16 vCPUs (AMD EPYC).", "r²SCAN single point (20 atoms, 196 k-points): 11 s on 16 vCPUs (AMD EPYC).", "Together these used 5.1 vCPU-minutes."]}}